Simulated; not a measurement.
{"formula": "CsAcMnS4", "space_group": "P2_1/m", "property": "electric field gradients and quadrupole couplings", "method": {"name": "r²SCAN+rVV10", "program": "dft", "known_error": "In our tests on 74 crystals, none a known magnet or with a U, 83 quadrupole couplings lay typically 10% from the measured ones, but small ones can be far off, and in four salts with nearly degenerate d orbitals Fe's Mössbauer splittings were mostly 1.6 to 3 times too large."}, "notes": ["The gradients are for atoms at rest. Vzz is the tensor's principal value of largest size. A coupling is the size of eQVzz/h, for the isotope's tabulated quadrupole moment Q (Stone, IAEA, INDC(NDS)-0833, 2021). A site's number counts its element's sites in the structure's order.", "We haven't compared a gradient at Ac with measurement, so the known error doesn't cover it.", "The gradients are those of the magnetic state, whose order, uneven filling of the orbitals or slight distortion can give a site a gradient or an asymmetry that the structure's symmetry forbids. Where it makes a site's atoms differ, the largest is given. An NQR line leaves out the hyperfine field of that order, which would split it.", "The values leave out spin–orbit coupling.", "The remaining notes are on the crystal's structure and ground state.", "Without a U, the gap in r²SCAN+rVV10 of a compound with moments on an open d shell can be several times too narrow.", "r²SCAN+rVV10 can choose the wrong magnetic order, or give one to a crystal that really has none."], "caution": "Some of these results are doubtful; see the notes after them.", "structure": {"cell": {"a": 7, "b": 6.493, "c": 9.385, "beta": 107.18}, "sites": [["Cs", "2e", 0.2171, 0.25, 0.4355], ["Mn", "2e", 0.7008, 0.25, 0.8102], ["Ac", "2e", 0.2586, 0.25, 0.9541], ["S", "2e", 0.8775, 0.25, 0.0455], ["S", "2e", 0.9154, 0.25, 0.6834], ["S", "4f", 0.4852, 0.0007, 0.7814]], "relaxed_in": "r²SCAN+rVV10", "starting_structure": "a calculated one from the Alexandria database"}, "values": {"sites": {"Cs": {"Vzz_1e21_V_per_m2": 5.41, "asymmetry": 0.78, "isotope": "133Cs", "quadrupole_coupling_size_MHz": 0.449, "highest_NQR_line_MHz": 0.09}, "Mn": {"Vzz_1e21_V_per_m2": -4.38, "asymmetry": 0.92, "Vzz_axis": "towards a neighbouring S", "isotope": "55Mn", "quadrupole_coupling_size_MHz": 35.0, "highest_NQR_line_MHz": 9.37}, "Ac": {"Vzz_1e21_V_per_m2": 14.6, "asymmetry": 0.87}, "S1": {"Vzz_1e21_V_per_m2": 8.75, "asymmetry": 0.54, "isotope": "33S", "quadrupole_coupling_size_MHz": 14.7, "highest_NQR_line_MHz": 7.69}, "S2": {"Vzz_1e21_V_per_m2": 4.48, "asymmetry": 0.57, "isotope": "33S", "quadrupole_coupling_size_MHz": 7.52, "highest_NQR_line_MHz": 3.96}, "S3": {"Vzz_1e21_V_per_m2": 7.54, "asymmetry": 0.39, "isotope": "33S", "quadrupole_coupling_size_MHz": 12.7, "highest_NQR_line_MHz": 6.49}}}, "ground_state": {"method": "r²SCAN+rVV10", "program": "dft", "energy_above_hull_meV_per_atom": 96, "magnetic_order": "antiferromagnetic"}, "notes_on_the_results": {"notes": ["By Löwdin's projections, Mn's d orbitals hold 5.48 electrons, and dxy + dx²−y² − (dxz + dyz)/2 − dz² is +0.01, with z along the axis of Vzz. These counts move charge from anions to cations, so they compare only between sites with like neighbours, and to about 0.03 electron. A positive imbalance makes Vzz more positive, but uneven p orbitals, which aren't counted, often outweigh it.", "Where the asymmetry is near 1, Vzz's sign and axis say little."]}, "run_times": {"this_property": ["r²SCAN+rVV10 single point with electric field gradients (28 atoms, 48 k-points, spin-polarised): 3.0 min on 16 vCPUs (Intel Xeon).", "r²SCAN+rVV10 single point (28 atoms, 48 k-points, spin-polarised): 3.1 min on 16 vCPUs (Intel Xeon).", "Together these used 99 vCPU-minutes."]}}